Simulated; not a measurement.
{"formula": "ZrMoSi", "space_group": "Pnma", "property": "optical response and colour of a metal", "method": {"name": "r²SCAN", "program": "dft", "known_error": "In our tests on 21 metals, its reflectance near 633 nm missed the measured one by 4 percentage points in the median, but by 19 to 28 in copper, TiN and AuAl₂, and in an earlier test by 38 in VN."}, "notes": ["The spectrum is that of independent particles, without local fields or spin–orbit coupling. The free electrons' damping isn't calculated, but taken as 0.1 eV. The transitions between bands are smeared by 0.1 eV, and their lifetimes, which would smooth peaks and dips, are left out.", "A reflectance is a flat surface's at normal incidence, and the colour is that of its mirror reflection in daylight. They and ε are means over polarisations. The film is free-standing and has that mean ε, and the sunlight is AM1.5G. The sphere is far smaller than the wavelength, and a value for a range is a mean over photon energy.", "The lowest plasmon is taken as the first energy at which ε₁ rises through zero with an ε₂ under 2, or under 5 if that zero is sharp. The strongest peak of energy loss can lie far higher. Over 8 eV ε₁ often grazes zero, so the plasmon can be many eV wide, and another zero could have counted. Its energy hasn't been tested against measurement."], "structure": {"cell": {"a": 6.979, "b": 3.526, "c": 8.219}, "sites": [["Zr", "4c", 0.0432, 0.25, 0.1679], ["Mo", "4c", 0.131, 0.25, 0.561], ["Si", "4c", 0.2569, 0.25, 0.8631]], "relaxed_in": "r²SCAN", "starting_structure": "a calculated one from the Materials Project"}, "values": {"unscreened_plasma_energy_of_free_electrons_eV": 3.03, "least_unscreened_plasma_energy_over_polarisations_eV": 2.66, "polarisation_of_plasmon_and_onset": "along a", "lowest_plasmon_eV": 19.77, "interband_onset_eV": null, "reflectance_percent": {"450 nm": 50, "550 nm": 54, "633 nm": 53, "650 nm": 53}, "permittivity_at_633_nm": {"ε1": 7.6, "ε2": 24}, "interband_ε2": {"0.5 eV": 70, "0.75 eV": 43, "1 eV": 33, "1.25 eV": 26, "1.5 eV": 24, "2 eV": 24, "3 eV": 20, "5 eV": 9.7}, "colour_CIELAB": {"L*": 78, "a*": 0, "b*": 3, "C*": 3}, "sunlight_absorbed_by_an_opaque_piece_percent": 44, "daylight_through_a_10_nm_film_percent": 19, "width_of_hyperbolic_range_eV": 0.0, "absorption_of_a_small_sphere_in_water_um2_per_um3": {"400 to 700 nm": 11, "700 to 1350 nm": 4.7}, "mean_interband_ε2_from_800_to_2500_nm": 36}, "ground_state": {"method": "r²SCAN", "program": "dft", "energy_above_hull_meV_per_atom": 0, "magnetic_order": "none"}, "notes_on_the_results": {"notes": ["The free electrons' plasma energy is 3.03 eV (3.4 along a, 2.7 along b and 3.0 along c). The plasmon is given for light polarised along a, where the crystal conducts best. That polarisation's ε₁ first rises through zero at 1.19 eV, but with an ε₂ of 28 that is too damped to count as a plasmon. The lowest zero that is sharp, or has little loss, is the plasmon at 19.77 eV.", "For light polarised along a, the ε₂ of the transitions between bands is already over 1 at 0.3 eV, the lowest energy that is looked at, so no onset is given. A clear window, in which it stays under 1 just above the plasmon, is looked for only where the plasmon lies under 5 eV.", "The absorption of a small sphere of it in water has no strong, clear peak between 0.5 and 5 eV, but rises to 55 μm² per μm³ by 5 eV. The sphere's plasmon needs ε₁ near −3.5 and a small ε₂.", "From 3.08 eV to 4.17 eV, ε₁ is negative for one polarisation and positive for another, and that is the widest of several such stretches. But to count as hyperbolic it has to be larger in size than ε₂ in both, and no such range is 0.05 eV wide. Within that stretch it comes nearest at 3.60 eV, where ε is 2.0 + 14i along a, −3.9 + 19i along b and 2.7 + 14i along c."]}, "run_times": {"this_property": ["r²SCAN single point with independent-particle optics (12 atoms, 288 k-points, 101 empty bands): 21 min on 4 vCPUs (AMD EPYC)."]}}